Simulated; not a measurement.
{"property": "adsorption energy", "adsorbate": "C3H8", "adsorbate_name": "propane", "adsorbate_formula": "C3H8", "surface": "α-cristobalite SiO₂(101) with 4.9 single silanols per nm²", "series": ["Adsorption of the straight alkanes on α-cristobalite SiO₂(101) with 4.9 single silanols per nm², changing the chain's length", "Adsorption of C3H8 on the metals, nitrides and oxides that meet in selective deposition, changing the surface"], "definition": "The energy of the slab with one adsorbate, less those of the relaxed clean slab and the free adsorbate, so that a negative one means binding. It has no zero-point, thermal or spin–orbit term.", "method": "Plane-wave PAW DFT, with a dipole correction and Gaussian smearing of 0.01 eV, extrapolated to none. r²SCAN+rVV10 relaxed the slabs at a cutoff of 570 eV with the Γ point. rev-vdW-DF2, RPBE-D3, HSE06-D3 and ωB97M-V are self-consistent single points on those structures, at 510 eV (570 for ωB97M-V). D3 is the dftd3 library's, with zero damping for RPBE and Becke–Johnson damping for HSE06. The free adsorbate is in a box, at Γ, relaxed from a conformer that the learned potential OrbMol chose. The DFT code's cutoffs are the middle of a smooth edge, and its single points have its search for lower electronic states. The slab's runs have no spin, and that with the adsorbate was tested for a magnetic state.", "slab": "The slab was cut from the bulk crystal, with two sheets of tetrahedra. Its lowest layers are held at the bulk's places, and their cut bonds are capped with H. Its top was annealed with the learned potential PET-MAD-S 1.6, and r²SCAN+rVV10 then chose among several forms. Its cell has 64 O, 32 Si and 16 H, and one adsorbate on one side, which is 0.61 per nm².", "search": "The learned potential PET-MAD with D3 proposed poses from 80 starts and 48 further moves. DFT took a few steps in 10 trials, and went on to relax 4. The search was for the whole molecule, and didn't look for its reactions, whose products may lie much lower. Starts were put in contact, so a barrier may lie between the gas and a structure here.", "known_errors": "Against 14 measured energies of small molecules on hydroxylated silica, r²SCAN+rVV10 failed our check. It missed them by 0.51 eV on average (95% of their mean), mostly binding too strongly, and changes between like cases by 0.30 eV (326%). The other methods' errors in the energies were 83% in rev-vdW-DF2, 78% in RPBE-D3, 101% in HSE06-D3 and 93% in ωB97M-V. All but one of those cases set a powder against the best site of a small patch of glass, which has deep hollows and strained Si. They leave out additions across a Si–O bond, by a rule made after the first results. On quartz, the one crystal, r²SCAN+rVV10's error was 5%. In 76 adsorptions of molecules on silicon and, less often, its oxide and nitride, mostly weak ones, the mean differences from our values corrected to CCSD(T) were 8% (0.05 eV) for r²SCAN+rVV10, 10% for rev-vdW-DF2, 12% for ωB97M-V, 15% for RPBE-D3 and 17% for HSE06-D3. In 70 random cases, two searches that were at least as thorough as this one differed by over 0.05 eV in five (by up to 1.2 eV, or about 50%), and in a sixth only one of them found a minimum with the molecule whole. So a lower structure is missed in a few per cent or more. In 25 cases, 1.3 to 2 times the area moved the energy by 0.02 eV on average (1%), and 0.19 at most. In 27 cases on nine crystalline faces, a slab half as thick again moved it by 0.01 eV on average (1%) and 0.08 at most, but on rutile TiO₂(110) the thickness moved it by up to 0.3 eV (12%).", "adsorption_energy_eV": {"r²SCAN+rVV10": -0.31, "rev-vdW-DF2": -0.27, "RPBE-D3": -0.3, "HSE06-D3": -0.35, "ωB97M-V": -0.34}, "agreement": "The 5 functionals agree on the sign. They span 0.08 eV, or 26% of r²SCAN+rVV10's value.", "in_r²SCAN+rVV10": {"geometry": {"about": "A bond here is a distance within 0.4 Å of the sum of two covalent radii, or 0.3 Å with H.", "binding": "No atom of it is within bonding distance of the surface, and it has no ordinary hydrogen bond.", "pair_that_comes_nearest_to_a_bond_ang": {"adsorbate H to surface O": 2.72}, "height_of_its_lowest_C_over_the_outermost_O_ang": 1.34, "largest_move_in_the_slab_but_for_H_ang": {"O": 0.13}, "shortest_distance_to_its_periodic_images_ang": 9.2}, "parts_of_the_energy_eV": {"straining_the_slab": 0.02, "straining_the_adsorbate": 0.0, "joining_the_two_in_those_shapes": -0.33}, "rVV10's_term_within_the_whole_eV": -0.2, "bader_charges_e": {"net_on_the_adsorbate's_atoms": 0.0}, "dipole_of_the_free_adsorbate_debye": 0.09, "shift_of_the_vacuum_level_on_adsorption_eV": -0.05, "structure": {"about": "In Å, from the slab's nearest atom, with z along the outward normal.", "cell_ang": [[12.857, 0.0, 0.0], [-2.052, 12.692, 0.0], [0.0, 0.0, 29.0]], "adsorbate": ["C 2.31 2.24 1.24", "C 2.67 0.79 0.90", "C 4.10 0.44 1.30", "H 2.43 2.42 2.31", "H 1.28 2.48 0.97", "H 2.97 2.93 0.72", "H 1.98 0.11 1.40", "H 2.54 0.64 -0.18", "H 4.81 1.08 0.77", "H 4.34 -0.60 1.06", "H 4.24 0.59 2.37"], "nearest_atoms_of_the_slab": ["H 0.00 0.00 0.00", "O 2.06 -1.11 -2.21", "O 5.26 3.44 -0.76", "O 0.92 2.25 -1.79", "O 4.65 -0.98 -1.77", "O 3.04 -2.71 -0.45", "H 6.18 3.40 -0.44", "O 3.46 2.38 -2.43", "O -0.66 0.57 -0.40", "Si 3.38 -1.98 -1.86", "O 5.83 1.37 -2.35", "Si -0.34 1.23 -1.85", "H 3.41 -3.59 -0.30", "Si 5.01 2.75 -2.22", "Si 2.00 3.00 -2.72", "O 2.12 4.57 -2.37", "H 0.72 -2.98 -0.41", "Si 5.71 -0.20 -2.71", "H 5.10 5.95 -0.27", "H 2.41 6.57 -0.43", "O -0.10 0.10 -2.99"]}}, "orbital_levels_from_the_vacuum_eV": {"about": "A thin slab's edges differ from a thick crystal's, and may be those of either face. An empty level within 1.2 eV of the vacuum is left out.", "r²SCAN+rVV10": {"clean_slab_over_the_whole_zone": {"highest_filled": -8.31, "lowest_empty": -1.59}, "free_adsorbate": {"highest_filled": -7.99}, "with_the_adsorbate_on_the_mesh": {"highest_filled": -8.02, "lowest_empty": -1.52, "shares_of_those_on_the_adsorbate": [0.9, 0.05]}}, "HSE06": {"clean_slab_over_the_whole_zone": {"highest_filled": -9.17, "lowest_empty": -1.4}, "free_adsorbate": {"highest_filled": -8.73}, "with_the_adsorbate_on_the_mesh": {"highest_filled": -8.73, "lowest_empty": -1.33, "shares_of_those_on_the_adsorbate": [0.94, 0.08]}}}, "runs_below": "They are those on the slab with its adsorbate, and any that ran out of memory. The references' had like inputs, and are left out with their warnings. The first steps were stopped after six on purpose, which the DFT code can call a failure.", "run_times": ["search for poses with the learned potential PET-MAD-S 1.6.0 and D3 (123 atoms): 1,449 s on 16 vCPUs (AMD EPYC).", "r²SCAN+rVV10 first steps from several poses in the DFT code, 3 runs (123 atoms): 207 to 340 s each on 8 vCPUs (AMD EPYC).", "r²SCAN+rVV10 relaxation, 4 runs (123 atoms): 102 to 349 s each on 8 vCPUs (AMD EPYC, Intel Xeon).", "r²SCAN+rVV10 single point, 2 runs (123 atoms): 147 to 156 s each on 8 vCPUs (AMD EPYC, Intel Xeon).", "rev-vdW-DF2 and RPBE single points (123 atoms): 46 s on 8 vCPUs (AMD EPYC).", "HSE06 single point (123 atoms): 13 s on one H200.", "ωB97M-V single point (123 atoms): 17 s on one H200."]}